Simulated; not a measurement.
{"material": "Sn(100) on TiC(110) (rock salt structure)", "family": "metal films on conducting carbides and nitrides", "design": {"metal": "Sn(100)", "substrate": "TiC(110)"}, "interface": "Sn(100) on TiC(110) (rock salt structure)", "metal_structure": "β-tin", "model": "A clean film on a clean face, at 0 K. It is strained to a common cell with at least six of its atoms to a layer, and never to a smaller one or a multiple of that, even where the two lattices match, so it usually meets the face at many different sites. The work of adhesion is the work to part them, or twice the metal's surface energy if that is less. The contact angle follows from it by the Young–Dupré equation.", "method": "r²SCAN+rVV10 with PAW, in the DFT code. The learned potential PET-MAD searched for the face's reconstruction and the film's placing, and DFT relaxed the lowest that it found, with the ceramic's lower half held and the film's outer layers rigid. There is no dipole correction. The film was laid on two reconstructions. The first is from a search of the face's smallest cell, and the second is the lowest that fits this cell from further searches, of larger cells too. The work is counted from the more stable interface, which is the first, to the lower of the two bare slabs and of the two free films. The structures, the distances and the work before the sides relax are that interface's. The ceramic's surface energy is that of the lowest reconstruction that PET-MAD found in short searches of the face's smallest cell and of larger ones, by r²SCAN+rVV10, with its own PAW datasets and a smooth cutoff centred on 390 eV. It was relaxed on the slab's top, and the underside's share was taken off, so that the value is for a slab with it on both faces. A longer search might lower it. Each material's crystal, the ceramic's surface energy and the metal's were calculated once beforehand, and aren't among this design's timed runs. The crystals are from the DFT code, and a surface energy whose method isn't given above is from the DFT code.", "check_against_measurements": {"summary": "The work of adhesion was compared with published wetting, mostly read at second hand (Samsonov 1980, Xiao 1996, Nicholas 1998, Frage 2002, and others). Nearly all is of liquid drops, whose works were divided by 0.78, the median ratio of the liquids' measured tensions to the calculated surface energies. Only six pairs on these crystals were scored, too few for a verdict. Changes between Ag, Cu, Co and Ni on TiN were 0.89 J/m² off, against 1.68 for predicting none. The one change of substrate was 2.7 J/m² off, against a single doubtful angle for Co on ZrN, so the least change is supported only for a change of metal. On TiN and TiC, Ag, Cu, Co and Sn came out 0.5 to 1.2 J/m² too high. Pairs that reacted in the laboratory or were disputed were left out, though some are allowed here, such as Co on TiC. The angle was not scored, and the height is unchecked. Those six are all on the rock salt structure. Two that were found later, Cu on Mo₂C and Ag on Ti₂SnC, were missed by 0.1 and 0.2 J/m². The second was calculated to wet fully, so its value is just twice silver's surface energy. The other structures are unchecked, as are films of Sb, Bi and compounds.", "properties": {"work of adhesion": {"bar": "missed, with an error in a change of 1.30 J/m² where at most 0.45 was allowed, on 4 independent changes where 8 were needed", "least_change_taken_as_resolved": "1.5 J/m²"}}}, "caution": "Some of these results are doubtful; see the notes after them.", "work_of_adhesion_J_per_m2": null, "work_to_part_J_per_m2": 1.82, "work_to_part_before_sides_relax_J_per_m2": 3.17, "work_to_part_by_PET_MAD_J_per_m2": null, "given_back_as_sides_relax_J_per_m2": null, "contact_angle_degrees": null, "metal_surface_energy_J_per_m2": 0.59, "ceramic_surface_energy_mean_of_both_faces_J_per_m2": 3.45, "first_layer_above_highest_ceramic_atom_angstrom": 1.97, "first_layer_to_nearest_ceramic_atom": {"Sn–C": {"least_angstrom": 2.25, "mean_angstrom": 2.72, "film_atoms": 8, "film_atoms_near_the_least": 5, "near_means_within_angstrom": 0.35}, "Sn–Ti": {"least_angstrom": 2.86, "mean_angstrom": 3.05, "film_atoms": 8, "film_atoms_near_the_least": 7, "near_means_within_angstrom": 0.35}}, "in_the_top_angstrom_of_a_cell_of_the_bare_face": "1 C and 1 Ti, for the reconstruction under the film", "area_angstrom2": 79.2, "film_principal_strains": [0.0415, 0.0271], "angle_as_laid_between_film_shortest_in_plane_bond_and_face_shortest_repeat_degrees": 14.9, "k_mesh": [4, 2, 1], "structure_relaxed_by_PET_MAD": {"cell_angstrom": [[6.111, 0.0, 0.0], [0.0, 12.963, 0.0], [0.0, 0.0, 29.619]], "elements": ["C", "C", "C", "C", "C", "C", "Ti", "Ti", "Ti", "Ti", "Ti", "Ti", "C", "C", "C", "C", "C", "C", "Ti", "Ti", "Ti", "Ti", "Ti", "Ti", "C", "C", "C", "C", "C", "C", "Ti", "Ti", "Ti", "Ti", "Ti", "Ti", "C", "C", "C", "C", "C", "C", "Ti", "Ti", "Ti", "Ti", "Ti", "Ti", "C", "C", "C", "C", "C", "C", "Ti", "Ti", "Ti", "Ti", "Ti", "Ti", "C", "C", "C", "C", "C", "C", "Ti", "Ti", "Ti", "Ti", "Ti", "Ti", "Sn", "Sn", "Sn", "Sn", "Sn", "Sn", "Sn", "Sn", "Sn", "Sn", "Sn", "Sn", "Sn", "Sn", "Sn", "Sn", "Sn", "Sn", "Sn", "Sn", "Sn", "Sn", "Sn", "Sn", "Sn", "Sn", "Sn", "Sn", "Sn", "Sn", "Sn", "Sn"], "positions_angstrom": [[6.11, 2.162, 5.5], [6.11, 6.483, 5.5], [6.11, 10.804, 5.5], [3.054, 2.162, 5.5], [3.054, 6.483, 5.5], [3.054, 10.804, 5.5], [0.001, 12.962, 5.62], [0.001, 4.32, 5.62], [0.001, 8.641, 5.62], [3.056, 12.962, 5.62], [3.056, 4.32, 5.62], [3.056, 8.641, 5.62], [1.528, 0.0, 6.951], [1.528, 4.321, 6.951], [1.528, 8.642, 6.951], [4.583, 0.0, 6.951], [4.583, 4.321, 6.951], [4.583, 8.642, 6.951], [1.527, 2.16, 6.975], [1.527, 6.481, 6.975], [1.527, 10.802, 6.975], [4.583, 2.16, 6.975], [4.583, 6.481, 6.975], [4.583, 10.802, 6.975], [0.0, 2.16, 8.559], [0.0, 6.481, 8.559], [0.0, 10.802, 8.559], [3.055, 2.16, 8.559], [3.055, 6.481, 8.559], [3.055, 10.802, 8.559], [0.0, 0.0, 8.559], [0.0, 4.321, 8.559], [0.0, 8.642, 8.559], [3.055, 0.0, 8.559], [3.055, 4.321, 8.559], [3.055, 8.642, 8.559], [1.53, 0.006, 10.087], [1.529, 4.316, 10.078], [1.53, 8.639, 10.07], [4.584, 0.005, 10.087], [4.584, 4.316, 10.078], [4.583, 8.639, 10.069], [1.528, 2.164, 10.066], [1.528, 6.479, 10.046], [1.528, 10.805, 10.041], [4.585, 2.164, 10.066], [4.585, 6.478, 10.045], [4.584, 10.805, 10.042], [0.004, 2.164, 11.698], [0.003, 6.485, 11.635], [0.002, 10.796, 11.635], [3.059, 2.163, 11.712], [3.058, 6.483, 11.641], [3.058, 10.794, 11.633], [6.112, 0.009, 11.644], [6.113, 4.329, 11.615], [6.112, 8.629, 11.609], [3.057, 0.001, 11.636], [3.057, 4.327, 11.676], [3.056, 8.629, 11.604], [1.532, -0.008, 13.17], [1.548, 4.329, 13.152], [1.524, 8.643, 13.158], [4.584, -0.008, 13.171], [4.569, 4.328, 13.148], [4.591, 8.644, 13.16], [1.529, 2.2, 13.095], [1.541, 6.484, 13.013], [1.531, 10.767, 12.978], [4.588, 2.198, 13.093], [4.574, 6.485, 13.011], [4.583, 10.767, 12.98], [6.107, 4.774, 14.747], [6.108, 8.511, 14.845], [6.112, 12.493, 14.781], [6.135, 15.141, 16.001], [3.057, 5.745, 15.497], [3.053, 8.824, 14.837], [3.056, 12.662, 14.817], [3.072, 15.582, 15.705], [3.105, 3.867, 18.456], [3.113, 7.107, 18.255], [3.111, 10.239, 18.38], [3.107, 13.407, 18.287], [6.163, 4.325, 18.306], [6.171, 7.368, 18.334], [6.165, 10.475, 18.373], [6.167, 13.547, 18.501], [6.167, 5.093, 21.186], [6.167, 8.334, 21.186], [6.167, 11.574, 21.186], [6.167, 14.815, 21.186], [3.112, 5.903, 21.186], [3.112, 9.144, 21.186], [3.112, 12.385, 21.186], [3.112, 15.625, 21.186], [3.112, 3.473, 24.119], [3.112, 6.714, 24.119], [3.112, 9.954, 24.119], [3.112, 13.195, 24.119], [6.167, 4.283, 24.119], [6.167, 7.524, 24.119], [6.167, 10.764, 24.119], [6.167, 14.005, 24.119]]}, "structure_relaxed_by_DFT": {"cell_angstrom": [[6.111, 0.0, 0.0], [0.0, 12.963, 0.0], [0.0, 0.0, 29.619]], "elements": ["C", "C", "C", "C", "C", "C", "Ti", "Ti", "Ti", "Ti", "Ti", "Ti", "C", "C", "C", "C", "C", "C", "Ti", "Ti", "Ti", "Ti", "Ti", "Ti", "C", "C", "C", "C", "C", "C", "Ti", "Ti", "Ti", "Ti", "Ti", "Ti", "C", "C", "C", "C", "C", "C", "Ti", "Ti", "Ti", "Ti", "Ti", "Ti", "C", "C", "C", "C", "C", "C", "Ti", "Ti", "Ti", "Ti", "Ti", "Ti", "C", "C", "C", "C", "C", "C", "Ti", "Ti", "Ti", "Ti", "Ti", "Ti", "Sn", "Sn", "Sn", "Sn", "Sn", "Sn", "Sn", "Sn", "Sn", "Sn", "Sn", "Sn", "Sn", "Sn", "Sn", "Sn", "Sn", "Sn", "Sn", "Sn", "Sn", "Sn", "Sn", "Sn", "Sn", "Sn", "Sn", "Sn", "Sn", "Sn", "Sn", "Sn"], "positions_angstrom": [[6.11, 2.162, 5.5], [6.11, 6.483, 5.5], [6.11, 10.804, 5.5], [3.054, 2.162, 5.5], [3.054, 6.483, 5.5], [3.054, 10.804, 5.5], [0.001, 12.962, 5.62], [0.001, 4.32, 5.62], [0.001, 8.641, 5.62], [3.056, 12.962, 5.62], [3.056, 4.32, 5.62], [3.056, 8.641, 5.62], [1.528, 0.0, 6.951], [1.528, 4.321, 6.951], [1.528, 8.642, 6.951], [4.583, 0.0, 6.951], [4.583, 4.321, 6.951], [4.583, 8.642, 6.951], [1.527, 2.16, 6.975], [1.527, 6.481, 6.975], [1.527, 10.802, 6.975], [4.583, 2.16, 6.975], [4.583, 6.481, 6.975], [4.583, 10.802, 6.975], [0.0, 2.16, 8.559], [0.0, 6.481, 8.559], [0.0, 10.802, 8.559], [3.055, 2.16, 8.559], [3.055, 6.481, 8.559], [3.055, 10.802, 8.559], [0.0, 0.0, 8.559], [0.0, 4.321, 8.559], [0.0, 8.642, 8.559], [3.055, 0.0, 8.559], [3.055, 4.321, 8.559], [3.055, 8.642, 8.559], [1.528, 0.004, 10.056], [1.526, 4.317, 10.035], [1.528, 8.638, 10.043], [4.584, 0.004, 10.056], [4.585, 4.317, 10.035], [4.584, 8.638, 10.042], [1.528, 2.161, 10.027], [1.526, 6.477, 10.008], [1.527, 10.802, 10.003], [4.583, 2.161, 10.027], [4.584, 6.477, 10.008], [4.584, 10.802, 10.003], [0.001, 2.159, 11.671], [0.001, 6.484, 11.617], [0.001, 10.795, 11.605], [3.056, 2.158, 11.689], [3.056, 6.484, 11.63], [3.056, 10.791, 11.611], [6.111, 0.018, 11.587], [6.111, 4.315, 11.575], [6.111, 8.625, 11.562], [3.056, 0.007, 11.587], [3.056, 4.317, 11.623], [3.056, 8.624, 11.562], [1.535, -0.028, 13.154], [1.531, 4.321, 13.092], [1.53, 8.652, 13.145], [4.579, -0.028, 13.154], [4.581, 4.32, 13.091], [4.584, 8.652, 13.145], [1.525, 2.194, 13.054], [1.538, 6.462, 12.982], [1.525, 10.776, 12.945], [4.588, 2.194, 13.054], [4.575, 6.462, 12.981], [4.588, 10.776, 12.945], [6.111, 4.803, 14.729], [6.113, 8.435, 14.808], [6.112, 12.491, 14.772], [6.121, 15.163, 15.959], [3.059, 5.83, 15.506], [3.058, 8.906, 14.815], [3.058, 12.725, 14.802], [3.064, 15.741, 15.624], [3.096, 3.971, 18.37], [3.1, 7.178, 18.158], [3.101, 10.376, 18.321], [3.091, 13.582, 18.158], [6.151, 4.323, 18.209], [6.156, 7.344, 18.226], [6.156, 10.489, 18.26], [6.147, 13.497, 18.415], [6.159, 5.108, 21.087], [6.159, 8.348, 21.087], [6.159, 11.589, 21.087], [6.159, 14.83, 21.087], [3.104, 5.918, 21.087], [3.104, 9.158, 21.087], [3.104, 12.399, 21.087], [3.104, 15.64, 21.087], [3.104, 3.487, 24.021], [3.104, 6.728, 24.021], [3.104, 9.969, 24.021], [3.104, 13.209, 24.021], [6.16, 4.298, 24.021], [6.16, 7.538, 24.021], [6.16, 10.779, 24.021], [6.16, 14.02, 24.021]]}, "notes_on_the_results": {"warnings": ["The film lies on a reconstruction that, when bare, is 0.70 J/m² above the other. The work to part assumes that the face has time to rebuild as it's bared, and would be 2.52 J/m² if it hadn't. A film that is laid cold may stay on the lower reconstruction, where it takes 1.51 J/m² to part.", "The face's reconstructions come from short searches, so the film or the bare face may prefer yet another.", "To fit the cell, the film's area is changed by over 5%, and the work to part is that strained film's."], "why_null": "work_to_part_by_PET_MAD_J_per_m2 and given_back_as_sides_relax_J_per_m2 weren't calculated for the slabs that give the work to part. Values of work_of_adhesion_J_per_m2 and contact_angle_degrees that aren't known to be sound are left out."}, "run_times": ["search of a film's placings with PET-MAD (104 atoms): 83 s on 16 vCPUs (AMD EPYC).", "r²SCAN+rVV10 relaxation of a slab, 5 runs (32 to 104 atoms): 23 to 357 s each on 16 vCPUs (AMD EPYC, Intel Xeon).", "r²SCAN+rVV10 single point of a bare slab, 2 runs (72 atoms): 31 to 44 s each on 16 vCPUs (Intel Xeon).", "r²SCAN+rVV10 single point of a bare film in the DFT code, 2 runs (32 atoms): 19 to 22 s each on 16 vCPUs (Intel Xeon).", "r²SCAN+rVV10 single point of a joined cell, 2 runs (104 atoms): 50 to 60 s each on 16 vCPUs (Intel Xeon).", "search of a film's placings with PET-MAD (104 atoms): 61 s on 16 vCPUs (AMD EPYC).", "r²SCAN+rVV10 relaxation of a joined cell (104 atoms): 313 s on 16 vCPUs (Intel Xeon).", "r²SCAN+rVV10 relaxation of a bare slab, 2 runs (72 atoms): 68 to 216 s each on 16 vCPUs (Intel Xeon).", "r²SCAN+rVV10 relaxation of a bare film in the DFT code, 2 runs (32 atoms): 38 to 164 s each on 16 vCPUs (Intel Xeon)."]}